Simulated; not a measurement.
{"formula": "Zr5RuRh2", "space_group": "Pbam", "property": "orbital make-up of the electronic states", "method": {"name": "r²SCAN, with Löwdin's projections of the states", "program": "our DFT code", "known_error": "In our tests on 61 crystals, our DFT code and VASP agreed within 0.05 eV on a centre and 1 point on a share nine times in ten, but another choice of orbitals often changes a share by 10 to 60% of itself, and typically moves a centre by 0.1 eV, or by 0.3 for an early metal's d and 0.7 for a metal's p."}, "notes": ["Our DFT code projects the states on free atoms' orbitals, made orthogonal by Löwdin's method, and our own script averages over energy, so counts and shares are approximate.", "A shell's centre is the mean energy of the middle 80% of its filled states, over all its element's atoms, and its marks are the means around their 10% and 90% points. Its count includes its share of the bonds, so a formally empty shell has one too.", "Energies are from the Fermi level, and states are counted down to −12 eV, or −17 for Zr 4d. A shell may have gaps between its marks, so its centre is a mean and needn't be a level. Weight in a distant band can pull a mark far out, and the centre too.", "Densities of states are of both spins, and are converged to about 5%, except beside narrow peaks and in dips. Those at the Fermi level are averaged over about 0.1 eV, so beside a steep edge they take in its tail.", "The rest of the states lies in shells that aren't named, such as most elements' outer s, or in no orbital, as between the atoms. Most metals' empty p shells aren't projected on, so their neighbours' counts and shares take in part of that weight."], "structure": {"cell": {"a": 5.709, "b": 11.432, "c": 4.582}, "sites": [["Zr", "2a", 0, 0, 0], ["Zr", "4g", 0.1501, 0.2664, 0], ["Zr", "4h", 0.1582, 0.62, 0.5], ["Ru", "2c", 0, 0.5, 0], ["Rh", "4h", 0.1604, 0.8868, 0.5]], "relaxed_in": "r²SCAN", "starting_structure": "a calculated one from the Alexandria database"}, "values": {"filled_shells": {"Zr 4d": {"electrons_per_atom": 3.0, "centre_eV": -2.24, "lower_mark_eV": -4.1, "upper_mark_eV": -0.4}, "Ru 4d": {"electrons_per_atom": 7.4, "centre_eV": -2.74, "lower_mark_eV": -4.1, "upper_mark_eV": -1.5}, "Rh 4d": {"electrons_per_atom": 8.3, "centre_eV": -3.12, "lower_mark_eV": -4.2, "upper_mark_eV": -1.7}}, "states_at_the_fermi_level_per_eV_per_atom": 0.82, "mean_states_per_eV_per_atom_in_ranges_from_the_fermi_level": {"−1.5 to 0 eV": 0.71, "−0.3 to 0 eV": 0.73, "0 to 0.3 eV": 0.87, "0 to 1.5 eV": 1.07}, "shares_at_the_fermi_level_percent": {"Zr 4d": 70, "Rh 4d": 11, "Ru 4d": 7, "the rest": 13}, "states_at_the_fermi_level_per_eV_per_atom_of_its_element": {"Zr 4d": 0.92, "Ru 4d": 0.43, "Rh 4d": 0.35}}, "ground_state": {"method": "r²SCAN", "program": "our DFT code", "energy_above_hull_meV_per_atom": 80, "magnetic_order": "none"}, "notes_on_the_results": {"notes": ["Within 1.5 eV of the Fermi level the density of states, per eV and atom and averaged over about 0.1 eV, is highest (1.36) at +1.45 eV. Within 1.5 eV of the Fermi level it is lowest (0.65) at −0.70 eV."]}, "run_times": {"this_property": ["Our DFT code, r²SCAN single point with density of states (16 atoms, 144 k-points, 1,008-point k-mesh for the density of states): 69 s on 16 vCPUs (Intel Xeon)."]}}